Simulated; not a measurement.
{"formula": "Ba3Si4P6", "space_group": "P2_1/m", "property": "point defect", "of": {"defect": "Si vacancy", "site": ["Si", "2e", 0.8261, 0.25, 0.2974]}, "method": {"name": "HSE06 supercell at one k-point, with the atoms held where r²SCAN left them after a search in PBEsol, and corrected for its size", "program": "VASP 6.6.1, with our DFT code for the band gap and the permittivities, and pydefect 0.10.1 for the correction", "known_error": "This sort of defect wasn't checked systematically, but donors' levels deeper than 0.1 eV were 0.3 eV from measured ones on average, and anion vacancies' 0.5 eV."}, "notes": ["VASP then ran HSE06 on six of the defect's structures and on the perfect cell, with the atoms held. Those are the states that were stable in r²SCAN or might become so, and the hybrid hasn't tested any other charge. The valence-band top is the perfect cell's highest level, moved by r²SCAN's step from its k-point to the true top, and the gap of 1.1 eV is HSE06's by our DFT code.", "Only the nearest neighbours are listed, so longer bonds may be left out."], "caution": "Some of these results are doubtful; see the notes after them.", "structure": {"cell": {"a": 7.548, "b": 7.334, "c": 11.597, "beta": 99.36}, "sites": [["Ba", "2e", 0.0016, 0.25, 0.0062], ["Ba", "2e", 0.4124, 0.25, 0.6481], ["Ba", "2e", 0.9083, 0.25, 0.6371], ["Si", "2e", 0.3228, 0.25, 0.2974], ["Si", "2e", 0.8261, 0.25, 0.2974], ["Si", "4f", 0.4773, 0.5785, 0.9097], ["P", "2e", 0.1036, 0.25, 0.413], ["P", "2e", 0.6031, 0.25, 0.4133], ["P", "4f", 0.2024, 0.5022, 0.8178], ["P", "4f", 0.2936, 0.0023, 0.1822]], "relaxed_in": "r²SCAN", "starting_structure": "a measured one from the Crystallography Open Database"}, "values": {"host_band_gap_eV": 1.08, "stable_charges": null, "transition_levels": [{"charges": "+4/0", "above_valence_band_eV": null, "below_conduction_band_eV": null}]}, "ground_state": {"method": "r²SCAN", "program": "our DFT code", "energy_above_hull_meV_per_atom": 0, "magnetic_order": "none"}, "notes_on_the_results": {"notes": ["Charges from +4 to −2 were calculated, in a supercell of 52 atoms whose images lie 10.5 Å apart. There, at one mean-value k-point, away from Γ, VASP relaxed 23 defect structures with PBEsol, and then, with r²SCAN, the best at each charge that the defect held. A relaxation stops, often at its first step in the second functional, once it is predicted to gain under 4 meV more in the first or 8 meV in the second, and that gain is counted. One that runs out of steps may have up to 50 meV left. The size correction (after Kumagai and Oba) uses a static permittivity of 15 to 92 by axis. Of three sites it is on the one that is lowest at a charge of 0, by 0.17 and 1.65 eV in PBEsol. Its other charges were started only there, and on another site its levels may differ.", "The study in r²SCAN has these doubts. The closed shell at a charge of +2 came out unstable beside a stable open one, from whose structure it wasn't started. So a lower form or spin of it may have been missed, and its energy and levels aren't settled. That charge may be the lowest in mid-gap, so the energy there isn't settled. Two or more of the vacancy's holes can bond the anions around it in many ways, and the search began from few of those. In our tests on cations' vacancies a wider one lowered some states by over 1 eV, and changed the stable charges of 25 of 38, mostly by adding a positive one low in the gap. So at the charges that hold that many holes the energy may be too high, and a stable charge or a level may be missing or wrong. A separate search, for the crystal's doping limits, found this defect lower, with a formation energy at the valence-band top of 0.37 eV at a charge of +2, though perhaps on another site. So a stable charge or a level may be missing or wrong here. The hybrid ran only on its structures, so a level beside a charge of +2 isn't settled here either.", "As the Fermi level rises through the gap, the defect's charge seems to go from +4 to 0. (+4/0) isn't settled, and came out 0.14 eV above the valence-band top and 0.94 eV below the conduction-band bottom. It takes more than one electron at once (negative U), and there the charge +3 lies 0.05 eV higher, +2 lies 0.12 eV higher and +1 lies 0.01 eV higher. No negative state was found to be stable in the gap (though the crossing (0/−2) lies only 0.23 eV inside the conduction band).", "Counting from the valence-band top, the study from r²SCAN's energies, in the same gap, has (+3/+1) at 0.06 eV; (+1/0) at 0.22 eV. Not all of that study's levels are settled.", "At a charge of 0, one P atom nearby moves 1.5 Å towards the site, and then has 2 P at 2.20 to 2.23 Å and 1 Si at 2.41 Å. At a charge of +4, one P atom nearby moves 1.9 Å towards the site, and then has 2 P at 2.23 Å, while 2 other P atoms move 1.1 Å, and 4 atoms have between them formed 4 P–P bonds of 2.22 to 2.25 Å.", "That near the valence-band top, and at so high a charge, (+4/0) may not lie in the gap at all, given the error of the correction for the cell's size.", "The remaining notes are on the crystal's structure and ground state.", "At its size, the gap in r²SCAN is typically 20 to 40% too narrow, by our tests, and can be under half the real one."]}, "run_times": {"this_property": ["Our DFT code, r²SCAN single point (26 atoms, 18 k-points): 10 s on 4 vCPUs (Intel Xeon 6975P-C).", "Our DFT code, HSE06 single point with band energies (26 atoms, 24 k-points, bands at 1 k-point): 2.7 min on 32 vCPUs (Intel Xeon).", "Our DFT code, r²SCAN single point with band energies (26 atoms, 32 k-points, bands at 4 k-points): 23 s on 4 vCPUs (Intel Xeon Platinum 8488C).", "Our DFT code, r²SCAN DFPT Γ-point phonons, permittivity and Born charges with their ground state (26 atoms, 60 k-points, further k-points of its own for the field's response): 5.7 min on 16 vCPUs (AMD EPYC).", "Our DFT code, r²SCAN DFPT Γ-point phonons with their ground state (26 atoms, 224 k-points): 13 s on one H100 GPU.", "pydefect, finite-size charge corrections, 29 runs: 2 to 4 s each on 4 vCPUs, summing to 76 s.", "Its runs, timed or not, include those on the perfect crystal, and the semilocal search for the defect's structures."]}}